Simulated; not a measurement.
{"formula": "HfTiMoNi", "space_group": "F-43m", "property": "relaxed structure and formation energy", "method": {"name": "r²SCAN", "program": "dft", "known_error": "On alloys and other crystals with few anions or none in our tests, it missed measured formation enthalpies by 0.05 eV per atom and volumes by 1.5% on average. Its competing phases and elements may have used any of our builds. Put on one zero, their energies agreed within 0.13 meV per atom in nine of ten, but about one magnetic run in fifty ended in another state."}, "notes": ["A learned potential took the relaxation's first steps, and DFT finished it. No distortion of lower symmetry was looked for, except any that an order of spins or orbitals brings, so the crystal may be unstable against one.", "The values with spin–orbit coupling rest on a further run, with no atom moved. All the others leave it out.", "The hull is built from a list of measured and predicted phases of these elements, in the same method. Most of those were relaxed by a learned potential and then loosely by DFT, which in a few left the potential's cell as it was.", "In our tests the cohesive energies of 22 transition metals missed by 0.4 eV per atom on average, and a compound carries its elements' errors in proportion.", "The states at the Fermi level are averaged over about 0.1 eV.", "Our list of phases has no other structure of this formula, so none was compared."], "values": {"formation_energy_eV_per_atom": -0.23, "energy_above_hull_meV_per_atom": 80, "cohesive_energy_eV_per_atom": 5.56, "band_gap_eV": 0.0, "states_at_fermi_level_per_eV_per_atom": 0.47, "unenhanced_sommerfeld_coefficient_mJ_per_K2_per_mol_of_atoms": 1.11, "density_g_per_cm3": 10.11, "volume_Å3_per_atom": 15.64, "magnetic_order": "none", "formation_energy_with_spin_orbit_eV_per_atom": -0.233, "band_gap_with_spin_orbit_eV": 0.0, "states_at_fermi_level_with_spin_orbit_per_eV_per_atom": 0.47, "dimensions_of_bonding": 3, "is_polar": false, "nearest_neighbours_Å": {"Hf–Mo": 2.73, "Hf–Ni": 2.73, "Ti–Mo": 2.73}, "neighbours": {"Hf": "4 Mo at 2.73 Å, 4 Ni at 2.73 Å and 6 Ti at 3.15 Å", "Ti": "4 Mo at 2.73 Å, 4 Ni at 2.73 Å and 6 Hf at 3.15 Å", "Mo": "4 Hf at 2.73 Å, 4 Ti at 2.73 Å and 6 Ni at 3.15 Å", "Ni": "4 Hf at 2.73 Å, 4 Ti at 2.73 Å and 6 Mo at 3.15 Å"}, "lowest_mixture_of_other_formulas": [{"formula": "HfNi", "space_group": "Cmcm", "share_of_atoms": 0.5, "formation_energy_eV_per_atom": -0.5, "structure_is_from": "the Materials Project"}, {"formula": "Ti3Mo2", "space_group": "R-3m", "share_of_atoms": 0.312, "formation_energy_eV_per_atom": -0.101, "structure_is_by_analogy": true}, {"formula": "TiMo2", "space_group": "I4/mmm", "share_of_atoms": 0.188, "formation_energy_eV_per_atom": -0.147, "structure_is_from": "OQMD"}], "energy_above_that_mixture_meV_per_atom": 80}, "structure": {"cell": {"a": 6.302}, "sites": [["Hf", "4a", 0, 0, 0], ["Ti", "4b", 0.5, 0.5, 0.5], ["Mo", "4c", 0.25, 0.25, 0.25], ["Ni", "4d", 0.75, 0.75, 0.75]], "relaxed_in": "r²SCAN", "before_relaxation": {"source": "a calculated one from the Alexandria database", "space_group": "F-43m", "cell": {"a": 6.34}, "sites": [["Hf", "4a", 0, 0, 0], ["Ti", "4b", 0.5, 0.5, 0.5], ["Mo", "4c", 0.25, 0.25, 0.25], ["Ni", "4d", 0.75, 0.75, 0.75]]}}, "notes_on_the_results": {"notes": ["The formation energy is relative to hcp Hf, ω-Ti (lower in r²SCAN than its usual form), bcc Mo and ferromagnetic fcc Ni.", "No lower state came from starting with parallel or opposed spins."]}, "run_times": {"relaxation_and_ground_state": ["The learned potential PET-OMat, first guess at the structure, which DFT may not use (4 atoms): 8 s on 4 vCPUs (Intel Xeon).", "r²SCAN single point, 7 runs: from 6 s (4 atoms, 8×8×8 k-mesh, spin-polarised, light settings) to 26 s (8 atoms, 256 k-points, spin-polarised, light settings) on 4 vCPUs, summing to 84 s.", "r²SCAN relaxation, 2 runs (4 atoms, 4 steps): 9 s (9×9×9 k-mesh) and 27 s (15×15×15 k-mesh) on 4 vCPUs (Intel Xeon).", "r²SCAN single point with band energies (4 atoms, 9×9×9 k-mesh, bands at 132 k-points): 15 s on 4 vCPUs (Intel Xeon).", "r²SCAN single point with density of states (4 atoms, 13×13×13 k-mesh): 13 s on 4 vCPUs (AMD EPYC).", "r²SCAN+SOC single point with density of states (4 atoms, 13×13×13 k-mesh): 10 s on 16 vCPUs (Intel Xeon).", "Together these used 13 vCPU-minutes."]}}